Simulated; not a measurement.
{"formula": "Ba2ZnSbP", "space_group": "P2_1/m", "property": "Seebeck coefficient against doping and temperature", "of": {"carriers": "electrons"}, "method": {"name": "Boltzmann equation at a constant relaxation time, on HSE06's bands with spin–orbit coupling, as our own script fitted them to its levels and r²SCAN's", "program": "The DFT code and BoltzTraP2 26.3.1", "known_error": "In our tests on 16 doped crystals with gaps under 1 eV in r²SCAN, it missed 66 measured coefficients by 20 μV/K in the median, and nine in ten by under 70. Our checks add no k-points between the lines that a note describes, so a value can occasionally be off by several times what they show, above all where many bands cross near an edge, as in a supercell."}, "notes": ["Each mass is that of one parabolic band with as many electrons and the same conductivity or Seebeck coefficient. Those are of the electrons alone, and count the undoped crystal's own among them.", "The values without an axis are for grains of all orientations side by side. In so low a symmetry the axes are the conductivity's principal ones, which are found anew at each doping and temperature.", "While one sign of carrier conducts, the coefficient depends on how the relaxation time changes with energy, and not on its length. The second set of values has scattering in proportion to the density of states, which in doped crystals missed measurements by more, nearly always falling short, and sometimes had the wrong sign.", "The highest power factor is sought among the dopings of 10¹⁷ to 10²¹ per cm³ that give the coefficient the carriers' own sign, and leave the Fermi level within 0.5 eV of the gap.", "Doping only moves the Fermi level in the static crystal's bands, which is crude at 10²¹ per cm³. Phonon drag and polarons are left out, and whether the crystal can be so doped or so heated isn't calculated.", "The remaining notes are on the crystal's structure and ground state.", "Without spin–orbit coupling, a narrow gap in r²SCAN+rVV10 of a compound of Sb, Te, Hg or Tl can be too wide as well as too narrow."], "caution": "Some of these results are doubtful; see the notes after them.", "values": {"net_doping_per_cm3": [1e+18, 1e+19, 1e+20, 1e+21], "seebeck_coefficient_microvolt_per_K": {"300 K": [-569, -372, -186, -49], "600 K": [-657, -459, -264, -91], "900 K": [-449, -501, -308, -122]}, "seebeck_coefficient_with_scattering_by_density_of_states_microvolt_per_K": {"300 K": [-509, -313, -135, -23], "600 K": [-601, -405, -214, -57], "900 K": [152, -433, -262, -89]}, "seebeck_coefficient_by_axis_microvolt_per_K": {"best conducting": {"300 K": [-562, -366, -196, -59], "600 K": [-672, -475, -280, -109], "900 K": [-338, -517, -327, -142]}, "second": {"300 K": [-582, -385, -181, -42], "600 K": [-647, -449, -254, -74], "900 K": [-613, -487, -290, -98]}, "third": {"300 K": [-558, -361, -175, -38], "600 K": [-641, -443, -248, -74], "900 K": [-498, -483, -289, -104]}}, "conductivity_over_relaxation_time_1e18_per_ohm_m_s": {"300 K": [0.047, 0.47, 4.6, 37], "600 K": [0.041, 0.41, 4.1, 33], "900 K": [0.048, 0.36, 3.6, 30]}, "conductivity_over_relaxation_time_by_axis_1e18_per_ohm_m_s": {"best conducting": {"300 K": [0.056, 0.56, 5.6, 52], "600 K": [0.054, 0.54, 5.4, 50], "900 K": [0.076, 0.51, 5.1, 48]}, "second": {"300 K": [0.055, 0.55, 5.4, 40], "600 K": [0.047, 0.47, 4.6, 35], "900 K": [0.045, 0.39, 3.8, 29]}, "third": {"300 K": [0.029, 0.29, 2.8, 17], "600 K": [0.023, 0.23, 2.2, 16], "900 K": [0.024, 0.19, 1.8, 14]}}, "undoped_seebeck_coefficient_microvolt_per_K": {"600 K": 294, "900 K": 188}, "undoped_seebeck_coefficient_with_scattering_by_density_of_states_microvolt_per_K": {"600 K": 732, "900 K": 490}, "undoped_seebeck_coefficient_by_axis_microvolt_per_K": {"best conducting": {"600 K": 510, "900 K": 329}, "second": {"600 K": -49, "900 K": -28}, "third": {"600 K": -356, "900 K": -311}}, "undoped_conductivity_over_relaxation_time_1e18_per_ohm_m_s": {"600 K": 0.0011, "900 K": 0.039}, "undoped_conductivity_over_relaxation_time_by_axis_1e18_per_ohm_m_s": {"best conducting": {"600 K": 0.0023, "900 K": 0.082}, "second": {"600 K": 0.00066, "900 K": 0.023}, "third": {"600 K": 0.00042, "900 K": 0.013}}, "undoped_carriers_of_each_sign_per_cm3": {"600 K": 8400000000000000.0, "900 K": 3.4e+17}, "fermi_level_above_the_conduction_band_bottom_eV": {"300 K": [-0.1, -0.04, 0.03, 0.18], "600 K": [-0.27, -0.15, -0.02, 0.16], "900 K": [-0.45, -0.28, -0.09, 0.14]}, "conductivity_mass_in_electron_masses": {"300 K": [0.6, 0.6, 0.61, 0.77], "600 K": [0.68, 0.68, 0.69, 0.84], "900 K": [0.78, 0.78, 0.79, 0.94]}, "seebeck_mass_in_electron_masses": {"300 K": [1.8, 1.8, 1.8, 1.7], "600 K": [1.8, 1.8, 1.8, 1.6], "900 K": [1.7, 1.7, 1.7, 1.5]}, "highest_power_factor_over_relaxation_time_1e10_W_per_m_K2_s": {"300 K": 17, "600 K": 36, "900 K": 51}, "doping_at_that_power_factor_per_cm3": {"300 K": 2e+20, "600 K": 4e+20, "900 K": 5e+20}, "seebeck_coefficient_at_that_power_factor_microvolt_per_K": {"300 K": -143, "600 K": -164, "900 K": -175}, "gap_of_these_bands_eV": 0.92}, "structure": {"cell": {"a": 7.73, "b": 4.583, "c": 9.902, "beta": 106.8}, "sites": [["Ba", "2e", 0.1944, 0.25, 0.396], ["Ba", "2e", 0.2333, 0.25, 0.9665], ["Zn", "2e", 0.5196, 0.25, 0.7391], ["Sb", "2e", 0.6732, 0.25, 0.3034], ["P", "2e", 0.8245, 0.25, 0.8259]], "relaxed_in": "r²SCAN+rVV10", "starting_structure": "a calculated one from the Alexandria database"}, "ground_state": {"method": "r²SCAN+rVV10", "program": "dft", "energy_above_hull_meV_per_atom": 8, "magnetic_order": "none"}, "notes_on_the_results": {"notes": ["The bands are r²SCAN's, corrected by a fit to HSE06's own levels at 40 k-points. Near the edges the fit misses a point that is left out of it by about 3 meV, on average.", "The bands have a gap of 0.92 eV, against a gap of 0.64 eV in r²SCAN with spin–orbit coupling. HSE06 was made self-consistent on a thin k-mesh, which can widen a narrow gap by about 0.05 eV.", "Within 0.3 eV of their bottom, the conduction bands have minima at a point near k = (0.29, 0.46, −0.19) (2 valleys), at a point near k = (0.29, 0.5, −0.25) (2 valleys, 0.01 eV higher) and at Γ (one valley, 0.02 eV higher). Here k is in the reciprocal axes of the conventional cell. Valleys with a barrier of under 15 meV between them count as one. Where two bands cross, the interpolation can make the crossing look like a valley.", "The sums count the calculated bands' states within 1.2 eV of the band edges, with BoltzTraP2's limit on the Fermi function's argument (fd._FD_XMAX) set to 60. For the second set, our script finds the mean squared velocity at each energy in bins of 0.005 meV, on up to eight randomly shifted k-meshes.", "BoltzTraP2 interpolated the bands from 842 k-points that symmetry leaves distinct, and misses further points near the edges by about 1 meV. The crystal's lattice planes lie up to 9.5 Å apart, so each k-point near a band edge was put on a line of 12 across the zone, at right angles to those planes. As a check, the sums were repeated with lines of half as many, and with a Fourier series that is smoother from one line to the next, each time with other random shifts. That changes the given tables of Seebeck coefficients and conductivities by 2% or less, with a coefficient's size taken as at least 86 μV/K and at most 500.", "The undoped crystal's own electrons and holes change the coefficient by 10 μV/K or more up to 10¹⁸ per cm³ at 900 K, and the second set's often at heavier doping and lower temperature too. Those values hang on the gap, and on giving electrons and holes the same relaxation time.", "The undoped values hang on the gap, and the coefficient above all on the assumption that electrons and holes have the same relaxation time. At 600 K they hold only for a perfect crystal, since a real one's defects can outnumber so few carriers. At 300 K so few carriers cross the gap that they aren't given."]}, "run_times": {"this_property": ["r²SCAN single point, 2 runs (10 atoms): 10 s (32 k-points) and 22 s (120 k-points) on 4 vCPUs (AMD EPYC).", "r²SCAN single point with band energies (10 atoms, 72 k-points, bands at 119 k-points): 21 s on 16 vCPUs (AMD EPYC).", "r²SCAN single point with band energies, 2 runs (10 atoms, 72 k-points): 18 s (bands at 20 k-points) and 21 s (bands at 15 k-points) on 4 vCPUs (AMD EPYC).", "r²SCAN+SOC single point with band energies, 8 runs (10 atoms, 60 k-points): from 12 s (bands at 6 k-points) to 1.7 min (bands at 94 k-points) on 16 vCPUs, summing to 4.5 min.", "Gaussian-process model of a hybrid's correction to the bands, 3 runs: 1 to 2 s each on 4 vCPUs (AMD EPYC), summing to 5 s.", "HSE06+SOC single point with band energies, 2 runs (10 atoms, 12 k-points, light settings): 76 s (bands at 19 k-points) and 2.6 min (bands at 15 k-points) on 16 vCPUs.", "r²SCAN+SOC single point with band energies, 4 runs (10 atoms, 60 k-points): from 51 s (bands at 130 k-points) to 3.0 min (bands at 131 k-points) on 16 vCPUs (Intel Xeon), summing to 6.5 min.", "BoltzTraP2, band interpolation and Boltzmann transport, 3 runs (10 atoms, 9 bands): from 19 s to 47 s (both of those: 842 irreducible k-points) on 4 vCPUs, summing to 96 s.", "BoltzTraP2, band interpolation and search for valleys (10 atoms, 9 bands, 326 irreducible k-points): 14 s on 4 vCPUs (Intel Xeon).", "Together these used 4.3 vCPU-hours."]}}